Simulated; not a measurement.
{"formula": "ScRuSi", "space_group": "P-62m", "property": "vacancy", "of": {"defect": "Si vacancy", "site": ["Si", "2d", "1/3", "2/3", 0.5], "charge": 0}, "method": {"name": "r²SCAN supercell, relaxed in a fixed cell", "program": "dft", "known_error": "In 25 pure metals the vacancy's energy was 0.3 eV from the measured one on average and up to 1.1 eV off; no alloy or metallic compound was checked, and of magnetic compounds only two oxides, whose O vacancies were 0.3 and 0.9 eV too high."}, "notes": ["It is in a supercell of 54 atoms that repeats every 9.6 Å.", "In the compound the chemical potential of Si is at most its element's, and wherever it is lower, the vacancy costs less by as much.", "An element's sites are numbered in the order in which the structure lists them."], "caution": "Some of these results are doubtful; see the notes after them.", "structure": {"cell": {"a": 6.894, "c": 3.357}, "sites": [["Sc", "3f", 0.4009, 0, 0], ["Ru", "3g", 0.7484, 0, 0.5], ["Si", "1a", 0, 0, 0], ["Si", "2d", "1/3", "2/3", 0.5]], "relaxed_in": "r²SCAN", "starting_structure": "a calculated one from the Materials Project"}, "values": {"formation_energy_with_its_atom_put_in_its_element_eV": 3.07, "the_same_with_no_atom_moved_eV": 3.37, "element_as": "Si (space group Fd-3m)", "change_of_net_moment_muB": null}, "ground_state": {"method": "r²SCAN", "program": "dft", "energy_above_hull_meV_per_atom": 0, "magnetic_order": "none"}, "notes_on_the_results": {"notes": ["Of the sites that DFT relaxed, the cheapest is Si2.", "Relaxing moves the nearest atoms: 3 Ru by 0.07 Å outwards; 6 Sc by 0.09 Å inwards.", "A learned potential (PET-OMat) gave DFT its first guess, and found no other low minimum by pushing the atoms around this vacancy. A further site was relaxed only with that potential, which puts Si1 higher, though it can misrank them.", "It came out with a moment of 1.6 μB, which isn't settled, since r²SCAN gives false moments to some non-magnetic metals.", "The remaining notes are on the crystal's structure and ground state.", "Learned potentials relaxed some other structures of this formula and put them higher, and DFT didn't calculate them, so one may still be lower."]}, "run_times": {"this_property": ["The learned potential PET-OMat, relaxations of a supercell with a vacancy (53 atoms, 2 defect positions): 29 s on 16 vCPUs (AMD EPYC).", "r²SCAN relaxation in a fixed cell, 3 runs (3×3×3 k-mesh): from 30 s (53 atoms, 5 steps) to 67 s (53 atoms, spin-polarised, 4 steps) on 16 vCPUs (AMD EPYC), summing to 2.1 min.", "r²SCAN single point, 7 runs: from 38 s (9 atoms, 1,050 k-points) to 3.1 min (53 atoms, 175 k-points, spin-polarised) on 16 vCPUs, summing to 9.4 min.", "r²SCAN single point (9 atoms, 162 k-points): 10 s on 4 vCPUs (AMD EPYC).", "Together these used 3.2 vCPU-hours.", "Its runs, timed or not, include those on the perfect crystal, but not any shared ones behind its element's energy."]}}